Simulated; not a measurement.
{"formula": "RhGa2Al", "space_group": "Cmcm", "property": "optical response and colour of a metal", "method": {"name": "r²SCAN", "program": "dft", "known_error": "In our tests on 21 metals, its reflectance near 633 nm missed the measured one by 4 percentage points in the median, but by 19 to 28 in copper, TiN and AuAl₂, and in an earlier test by 38 in VN."}, "notes": ["The spectrum is that of independent particles, without local fields or spin–orbit coupling. The free electrons' damping isn't calculated, but taken as 0.1 eV. The transitions between bands are smeared by 0.1 eV, and their lifetimes, which would smooth peaks and dips, are left out.", "A reflectance is a flat surface's at normal incidence, and the colour is that of its mirror reflection in daylight. They and ε are means over polarisations. The film is free-standing and has that mean ε, and the sunlight is AM1.5G. The sphere is far smaller than the wavelength, and a value for a range is a mean over photon energy. The dip is the lowest clear local minimum from 390 to 750 nm, and its place is only rough.", "The lowest plasmon is taken as the first energy at which ε₁ rises through zero with an ε₂ under 2, or under 5 if that zero is sharp. The strongest peak of energy loss can lie far higher. Over 8 eV ε₁ often grazes zero, so the plasmon can be many eV wide, and another zero could have counted. Its energy hasn't been tested against measurement."], "structure": {"cell": {"a": 3.128, "b": 9.219, "c": 8.386}, "sites": [["Rh", "4c", 0, 0.2371, 0.25], ["Ga", "8f", 0, 0.3655, 0.5345], ["Al", "4c", 0, 0.9572, 0.25]], "relaxed_in": "r²SCAN", "starting_structure": "a calculated one from the Alexandria database"}, "values": {"unscreened_plasma_energy_of_free_electrons_eV": 4.53, "least_unscreened_plasma_energy_over_polarisations_eV": 3.75, "polarisation_of_plasmon_and_onset": "along c", "lowest_plasmon_eV": 16.3, "interband_onset_eV": null, "reflectance_percent": {"450 nm": 49, "550 nm": 53, "633 nm": 50, "650 nm": 49}, "permittivity_at_633_nm": {"ε1": 11, "ε2": 21}, "dip_in_reflectance": {"wavelength_nm": 670, "reflectance_percent": 49}, "interband_ε2": {"0.5 eV": 37, "0.75 eV": 18, "1 eV": 18, "1.25 eV": 23, "1.5 eV": 24, "2 eV": 22, "3 eV": 20, "5 eV": 12}, "colour_CIELAB": {"L*": 77, "a*": -2, "b*": 2, "C*": 3}, "sunlight_absorbed_by_an_opaque_piece_percent": 46, "daylight_through_a_10_nm_film_percent": 19, "width_of_hyperbolic_range_eV": 0.0, "absorption_of_a_small_sphere_in_water_um2_per_um3": {"400 to 700 nm": 10, "700 to 1350 nm": 5.0}, "mean_interband_ε2_from_800_to_2500_nm": 22}, "ground_state": {"method": "r²SCAN", "program": "dft", "energy_above_hull_meV_per_atom": 69, "magnetic_order": "none"}, "notes_on_the_results": {"notes": ["The free electrons' plasma energy is 4.53 eV (3.8 along a, 4.8 along b and 4.9 along c). The plasmon is given for light polarised along c, where the crystal conducts best. That polarisation's ε₁ first rises through zero at 1.40 eV, but with an ε₂ of 19 that is too damped to count as a plasmon. The lowest zero that is sharp, or has little loss, is the plasmon at 16.30 eV.", "Up to 8 eV, the mean ε₂ of the transitions between bands has a local peak of 24 at 1.5 eV. For light polarised along c, the ε₂ of the transitions between bands is already over 1 at 0.3 eV, the lowest energy that is looked at, so no onset is given. A clear window, in which it stays under 1 just above the plasmon, is looked for only where the plasmon lies under 5 eV.", "At 633 nm, depending on the polarisation, it reflects 48% along a, 53% along b and 49% along c, a contrast of 5 points.", "The absorption of a small sphere of it in water has no strong, clear peak between 0.5 and 5 eV, but rises to 43 μm² per μm³ by 5 eV. The sphere's plasmon needs ε₁ near −3.5 and a small ε₂.", "From 3.10 eV to 4.13 eV, ε₁ is negative for one polarisation and positive for another, and that is the widest of several such stretches. But to count as hyperbolic it has to be larger in size than ε₂ in both, and no such range is 0.05 eV wide. Within that stretch it comes nearest at 3.51 eV, where ε is 4.3 + 21i along a, −4.1 + 20i along b and 2.4 + 19i along c."]}, "run_times": {"this_property": ["r²SCAN single point with independent-particle optics (8 atoms, 576 k-points, 288-point k-mesh for the optics, 96 bands, k·p interpolation between the k-points): 80 s on 4 vCPUs (AMD EPYC)."]}}